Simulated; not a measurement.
{"formula": "SbTeCl", "space_group": "P3m1", "property": "orbital make-up of the electronic states", "method": {"name": "r²SCAN+rVV10, with Löwdin's projections of the states", "program": "our DFT code", "known_error": "In our tests on 61 crystals, our DFT code and VASP agreed within 0.05 eV on a centre and 1 point on a share nine times in ten, but another choice of orbitals often changes a share by 10 to 60% of itself, and typically moves a centre by 0.1 eV, or by 0.3 for an early metal's d and 0.7 for a metal's p."}, "notes": ["Our DFT code projects the states on free atoms' orbitals, made orthogonal by Löwdin's method, and our own script averages over energy, so counts and shares are approximate.", "A shell's centre is the mean energy of the middle 80% of its filled states, over all its element's atoms, and its marks are the means around their 10% and 90% points. Its count includes its share of the bonds, so a formally empty shell has one too.", "Energies are from the valence-band top, and states are counted down to −17 eV. A shell may have gaps between its marks, so its centre is a mean and needn't be a level. Weight in a distant band can pull a mark far out, and the centre too.", "The shares of the highest filled and the lowest empty state are means over any states that are degenerate with them. Those within 0.3 eV can differ, since a flatter band nearby can outweigh that state.", "The rest of the states lies in shells that aren't named, such as most elements' outer s, or in no orbital, as between the atoms.", "These states are calculated without spin–orbit coupling, which would split Sb 5p and Te 5p.", "The remaining notes are on the crystal's structure and ground state.", "The gap in r²SCAN+rVV10 is typically 20 to 30% too narrow, by our tests.", "With spin–orbit coupling a gap in r²SCAN+rVV10 is usually too narrow, so it needn't be nearer the real one than the gap without."], "values": {"filled_shells": {"Sb 5s": {"electrons_per_atom": 2.0, "centre_eV": -8.28, "lower_mark_eV": -11.9, "upper_mark_eV": -1.1}, "Sb 5p": {"electrons_per_atom": 2.5, "centre_eV": null, "lower_mark_eV": null, "upper_mark_eV": -1.1}, "Te 5s": {"electrons_per_atom": 1.9, "centre_eV": -10.82, "lower_mark_eV": -12.3, "upper_mark_eV": -6.7}, "Te 5p": {"electrons_per_atom": 4.1, "centre_eV": -2.35, "lower_mark_eV": -5.7, "upper_mark_eV": -0.8}, "Cl 3p": {"electrons_per_atom": 5.5, "centre_eV": -3.11, "lower_mark_eV": -4.6, "upper_mark_eV": -1.3}}, "shares_within_0.3_eV_of_the_valence_band_top_percent": {"Te 5p": 46, "Cl 3p": 19, "Sb 5p": 17, "Sb 5s": 14, "Te 5s": 1, "the rest": 2}, "shares_within_0.3_eV_of_the_conduction_band_bottom_percent": {"Sb 5p": 59, "Te 5p": 18, "Te 5s": 10, "Sb 5s": 3, "Cl 3p": 2, "the rest": 8}, "shares_of_the_highest_filled_state_percent": {"Te 5p": 49, "Cl 3p": 19, "Sb 5s": 17, "Sb 5p": 11, "the rest": 3}, "shares_of_the_lowest_empty_state_percent": {"Sb 5p": 64, "Te 5s": 12, "Te 5p": 12, "Sb 5s": 3, "the rest": 9}}, "structure": {"cell": {"a": 4.148, "c": 6.27}, "sites": [["Sb", "1a", 0, 0, 0], ["Te", "1b", "1/3", "2/3", 0.2738], ["Cl", "1c", "2/3", "1/3", 0.7315]], "relaxed_in": "r²SCAN+rVV10", "starting_structure": "a calculated one, made by putting other elements into a structure from the Materials Project or the Crystallography Open Database and relaxing it with the learned potential PET-OMat"}, "ground_state": {"method": "r²SCAN+rVV10", "program": "our DFT code", "energy_above_hull_meV_per_atom": 4, "magnetic_order": "none"}, "notes_on_the_results": {"notes": ["Part of Sb 5p lies far down, among the s bands, which pull its lower mark down to −9.9 eV, and can pull its centre too, which comes out at −3.80 eV, so neither is given as a value."]}, "run_times": {"this_property": ["Our DFT code, r²SCAN+rVV10 single point with density of states (3 atoms, 196 k-points, 2,304-point k-mesh for the density of states): 43 s on 4 vCPUs (Intel Xeon)."]}}